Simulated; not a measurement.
{"formula": "Zr3Pd4Bi4", "space_group": "I-42m", "property": "piezoelectric response", "method": {"name": "r²SCAN, from the Berry phases and stresses of strained cells, the Born charges and the vibrations at Γ, at 0 K", "program": "dft", "known_error": "In our tests of r²SCAN on three crystals like wurtzite, d₃₃ was 2 to 20% from the measured one, and a soft crystal's coefficients, or those whose electrons' and atoms' parts largely cancel, can be much further off."}, "notes": ["The coefficients are the independent ones of one domain, in Voigt's notation, with x along a and y in the plane of a and b. e is for a held strain, and d for a free crystal. Both change sign in the inverted crystal.", "The values leave out spin–orbit coupling.", "The remaining notes are on the crystal's structure and ground state.", "Without spin–orbit coupling, the gap in r²SCAN of a compound of Pb, Bi or Po can be far wider than the real one, as it is in PbTe and Bi₂Te₃."], "caution": "Some of these results are doubtful; see the notes after them.", "structure": {"cell": {"a": 6.483, "c": 12.716}, "sites": [["Zr", "2a", 0, 0, 0], ["Zr", "4d", 0, 0.5, 0.25], ["Pd", "8i", 0.234, 0.234, 0.1298], ["Bi", "4c", 0, 0.5, 0], ["Bi", "4e", 0, 0, 0.2675]], "relaxed_in": "r²SCAN", "starting_structure": "a calculated one from the Open Quantum Materials Database"}, "values": {"largest_longitudinal_e_C_per_m2": 0.01, "largest_longitudinal_d_pC_per_N": 0.2, "largest_shear_d_pC_per_N": 0.4, "size_of_hydrostatic_d_pC_per_N": 0.0, "largest_longitudinal_g_mV_m_per_N": 0.8, "largest_thickness_coupling_k2_percent": 0.0, "largest_shear_thickness_coupling_k2_percent": 0.0, "largest_clamped_film_e31f_C_per_m2": 0.02, "largest_harvesting_figure_GPa": 0.0, "e_C_per_m2": {"e14": -0.01, "e36": -0.02}, "d_pC_per_N": {"d14": -0.2, "d36": -0.4}, "elastic_constants_GPa": {"C11": 142, "C12": 80.7, "C13": 78.4, "C33": 141, "C44": 42.6, "C66": 49.0}}, "ground_state": {"method": "r²SCAN", "program": "dft", "energy_above_hull_meV_per_atom": 0, "magnetic_order": "none"}, "notes_on_the_results": {"notes": ["The longitudinal e is largest in size along (x, y, z) = (0.58, 0.58, 0.58), at −0.01 C/m². Of that, 0.00 comes from the electrons with the atoms held, and −0.01 from the atoms' shifts.", "A plate's most nearly longitudinal thickness vibration has a coupling k² of under 0.1%, however the plate is cut. A shear thickness vibration's k² is under 0.1% in any cut.", "In a film that its substrate holds in the plane, the transverse coefficient e₃₁,f, which is the charge on its faces for a stretch in the plane, is up to 0.02 C/m² in size, with the film's normal along c. The harvesting figure e₃₁,f²/ε is under 0.1 GPa.", "In size, the largest longitudinal d is 0.2 pC/N, along (x, y, z) = (0.58, 0.58, 0.58). The largest voltage coefficient g of a plate with electrodes on its faces, which is d over the free crystal's permittivity, both along its normal, is 0.8 mV m/N, along (x, y, z) = (0.58, 0.58, 0.58). The largest shear coefficient of any cut is 0.4 pC/N in size, with the field along c, and the shear in the plane normal to the field. The crystal isn't polar, so an equal pressure on all sides gives no polarisation.", "No total e here reaches 0.1 C/m², and two programs' values can differ by 0.02 C/m², so e and the figures that follow from it are rough.", "A run warned that its k-mesh is coarse for the Berry phase, since the states at two neighbouring points overlap by only 0.76. So e and the figures that follow from it may be off, by an amount that we haven't tested."]}, "run_times": {"this_property": ["r²SCAN DFPT Γ-point phonons, permittivity and Born charges with their ground state (11 atoms, 5×5×5 k-mesh, further k-points of its own for the field's response): 1.9 min on 16 vCPUs (AMD EPYC).", "r²SCAN single point with Berry-phase polarisation, 5 runs (11 atoms, 5×5×5 k-mesh): 22 to 38 s each on 4 vCPUs (AMD EPYC), summing to 2.6 min.", "Together these used 41 vCPU-minutes."]}}